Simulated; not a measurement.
{"formula": "Ti3InAl2", "space_group": "P4/mmm", "property": "electric field gradients and quadrupole couplings", "method": {"name": "r²SCAN", "program": "dft", "known_error": "In our tests on 74 crystals, 83 quadrupole couplings of various elements lay typically 10% from the measured ones, and within 25% four times in five, though small ones can be far off."}, "notes": ["The gradients are for atoms at rest. Vzz is the tensor's principal value of largest size. A coupling is the size of eQVzz/h, for the isotope's tabulated quadrupole moment Q (Stone, IAEA, INDC(NDS)-0833, 2021). A site's number counts its element's sites in the structure's order.", "Spin–orbit coupling is left out, which can move the gradients at and beside In. In our tests it moved some heavy elements' by next to nothing, and Bi's in Bi₂Se₃ by over half."], "caution": "Some of these results are doubtful; see the notes after them.", "structure": {"cell": {"a": 2.883, "c": 12.278}, "sites": [["Ti", "1a", 0, 0, 0], ["Ti", "2g", 0, 0, 0.3161], ["In", "1d", 0.5, 0.5, 0.5], ["Al", "2h", 0.5, 0.5, 0.1597]], "relaxed_in": "r²SCAN", "starting_structure": "a calculated one from the Alexandria database"}, "values": {"sites": {"Ti1": {"Vzz_1e21_V_per_m2": 3.29, "asymmetry": 0.0, "isotope": "49Ti", "quadrupole_coupling_size_MHz": 19.6, "highest_NQR_line_MHz": 4.2}, "Ti2": {"Vzz_1e21_V_per_m2": 3.45, "asymmetry": 0.0, "isotope": "49Ti", "quadrupole_coupling_size_MHz": 20.6, "highest_NQR_line_MHz": 4.42}, "In": {"Vzz_1e21_V_per_m2": -11.8, "asymmetry": 0.0, "isotope": "115In", "quadrupole_coupling_size_MHz": 220, "highest_NQR_line_MHz": 36.7}, "Al": {"Vzz_1e21_V_per_m2": -2.23, "asymmetry": 0.0, "Vzz_axis": "along c", "isotope": "27Al", "quadrupole_coupling_size_MHz": 7.89, "highest_NQR_line_MHz": 2.37}}}, "ground_state": {"method": "r²SCAN", "program": "dft", "energy_above_hull_meV_per_atom": 4, "magnetic_order": "none"}, "notes_on_the_results": {"notes": ["By Löwdin's projections, Al's p orbital along the axis of Vzz holds 0.98 electrons, and the two across it 0.78 each on average. These counts move charge from anions to cations, so they compare only between sites with like neighbours, and to about 0.03 electron. In our tests such counts followed large changes of a gradient, but not always those of about 10%.", "At Ti1, Ti2 and In, a coarser mesh of k-points may change the gradient by up to a quarter, or by 0.04 × 10²¹ V/m² where it is small."]}, "run_times": {"this_property": ["r²SCAN single point with electric field gradients (6 atoms, 3,920 k-points): 11 s on 16 vCPUs (AMD EPYC).", "r²SCAN single point with electric field gradients (6 atoms, 1,936 k-points): 16 s on 4 vCPUs (AMD EPYC).", "r²SCAN single point (6 atoms, 968 k-points): 19 s on 4 vCPUs (AMD EPYC).", "Together these used 5.3 vCPU-minutes."]}}